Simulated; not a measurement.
{"formula": "UPtGa", "space_group": "P-62m", "property": "orbital make-up of the electronic states", "method": {"name": "r²SCAN, with Löwdin's projections of the states", "program": "our DFT code", "known_error": "In our tests on 61 crystals, our DFT code and VASP agreed within 0.05 eV on a centre and 1 point on a share nine times in ten, but another choice of orbitals often changes a share by 10 to 60% of itself, and typically moves a centre by 0.1 eV, or by 0.3 for an early metal's d and 0.7 for a metal's p."}, "notes": ["Our DFT code projects the states on free atoms' orbitals, made orthogonal by Löwdin's method, and our own script averages over energy, so counts and shares are approximate.", "A shell's centre is the mean energy of the middle 80% of its filled states, over all its element's atoms, and its marks are the means around their 10% and 90% points. Its count includes its share of the bonds, so a formally empty shell has one too.", "Energies are from the Fermi level, and states are counted down to −12 eV, or −17 for U 6d, Ga 4s and Ga 4p. A shell may have gaps between its marks, so its centre is a mean and needn't be a level. Weight in a distant band can pull a mark far out, and the centre too.", "In reality the 5f states of U are much changed by spin–orbit coupling and by correlation, which are left out, so their figures are only a rough guide.", "Densities of states are of both spins, and are converged to about 5%, except beside narrow peaks and in dips. Those at the Fermi level are averaged over about 0.1 eV, so beside a steep edge they take in its tail.", "The rest of the states lies in shells that aren't named, such as most elements' outer s, or in no orbital, as between the atoms. Most metals' empty p shells aren't projected on, so their neighbours' counts and shares take in part of that weight.", "The d shell of U is wide enough to take in part of the neighbours' states, so its weight in the filled states and at the Fermi level can be too high.", "These states are calculated without spin–orbit coupling, which would split Pt 5d.", "The remaining notes are on the crystal's structure and ground state.", "A partly filled 5f shell has several states in r²SCAN, and a calculation can end in one that is up to 0.1 eV per atom above the lowest, with another gap and another ranking of the magnetic orders. In our tests, r²SCAN's volumes for metals with moments on uranium ran from 4% too small to 7% too large.", "DFT can miss strong correlation in the 5f bands of uranium, so the real states at the Fermi level may be quite different.", "r²SCAN can give a metal moments that are too large, or that the real one lacks, and can choose the wrong order."], "caution": "The crystal's structure or ground state is in some doubt; see the notes after the results.", "values": {"filled_shells": {"U 6d": {"electrons_per_atom": 2.7, "centre_eV": -3.21, "lower_mark_eV": -6.7, "upper_mark_eV": -0.6}, "U 5f": {"electrons_per_atom": 3.0, "centre_eV": -0.74, "lower_mark_eV": -2.9, "upper_mark_eV": -0.2}, "Pt 5d": {"electrons_per_atom": 8.7, "centre_eV": -4.23, "lower_mark_eV": -5.3, "upper_mark_eV": -2.9}, "Ga 4s": {"electrons_per_atom": 1.1, "centre_eV": -6.65, "lower_mark_eV": -9.1, "upper_mark_eV": -2.1}, "Ga 4p": {"electrons_per_atom": 2.0, "centre_eV": -3.08, "lower_mark_eV": -6.5, "upper_mark_eV": -0.6}}, "states_at_the_fermi_level_per_eV_per_atom": 0.6, "mean_states_per_eV_per_atom_in_ranges_from_the_fermi_level": {"−1.5 to 0 eV": 1.03, "−0.3 to 0 eV": 0.74, "0 to 0.3 eV": 0.87, "0 to 1.5 eV": 1.35}, "shares_at_the_fermi_level_percent": {"U 5f": 64, "U 6d": 16, "Ga 4p": 10, "Pt 5d": 5, "Ga 4s": 1, "the rest": 4}, "states_at_the_fermi_level_per_eV_per_atom_of_its_element": {"U 6d": 0.29, "U 5f": 1.14, "Pt 5d": 0.097, "Ga 4s": 0.014, "Ga 4p": 0.17}}, "structure": {"cell": {"a": 7.134, "c": 4.067}, "sites": [["U", "3f", 0.4185, 0, 0], ["Pt", "1a", 0, 0, 0], ["Pt", "2d", "1/3", "2/3", 0.5], ["Ga", "3g", 0.759, 0, 0.5]], "relaxed_in": "r²SCAN", "starting_structure": "a calculated one from the Materials Project"}, "ground_state": {"method": "r²SCAN", "program": "our DFT code", "energy_above_hull_meV_per_atom": 0, "magnetic_order": "antiferromagnetic"}, "notes_on_the_results": {"notes": ["Within 1.5 eV of the Fermi level the density of states, per eV and atom and averaged over about 0.1 eV, is highest (2.41) at +1.35 eV. Within 1.5 eV of the Fermi level it is lowest (0.41) at the lower end of that range.", "The remaining notes are on the crystal's structure and ground state.", "Learned potentials relaxed some other structures of this formula and put them higher, and DFT didn't calculate them, so one may still be lower.", "The ground state's moments on uranium are the spins alone, without the orbital moments that spin–orbit coupling brings. The real moments on uranium, and their order, may be quite different, and in many such metals they vanish.", "In its magnetic order, a distortion shifts atoms by up to 0.02 Å, which is averaged out in the structure that is given."]}, "run_times": {"this_property": ["Our DFT code, r²SCAN single point with density of states (18 atoms, 6×6×6 k-mesh, 11×11×11 k-mesh for the density of states, spin-polarised): 3.9 min on 16 vCPUs (AMD EPYC)."]}}